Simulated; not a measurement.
{"formula": "Rb3Nb3O6(BO3)2", "space_group": "P31m", "property": "electric field gradients and quadrupole couplings", "method": {"name": "r²SCAN", "program": "dft", "known_error": "In our tests on 74 crystals, 83 quadrupole couplings of various elements lay typically 10% from the measured ones, and within 25% four times in five, though small ones can be far off."}, "notes": ["The gradients are for atoms at rest. Vzz is the tensor's principal value of largest size. A coupling is the size of eQVzz/h, for the isotope's tabulated quadrupole moment Q (Stone, IAEA, INDC(NDS)-0833, 2021). A site's number counts its element's sites in the structure's order.", "The remaining notes are on the crystal's structure and ground state.", "In a wide-gap oxide of Ti, V, Nb, Ta, Mo or W, the gap in r²SCAN is typically 0 to 15% below the measured edge of absorption, by our tests."], "values": {"sites": {"Rb": {"Vzz_1e21_V_per_m2": 4.4, "asymmetry": 0.53, "isotope": "87Rb", "quadrupole_coupling_size_MHz": 14.2, "highest_NQR_line_MHz": 7.42}, "Nb": {"Vzz_1e21_V_per_m2": -2.0, "asymmetry": 0.77, "isotope": "93Nb", "quadrupole_coupling_size_MHz": 15.5, "highest_NQR_line_MHz": 2.46}, "B": {"Vzz_1e21_V_per_m2": 2.39, "asymmetry": 0.0, "Vzz_axis": "along c", "isotope": "11B", "quadrupole_coupling_size_MHz": 2.35, "highest_NQR_line_MHz": 1.17}, "O1": {"Vzz_1e21_V_per_m2": 2.24, "asymmetry": 0.05, "isotope": "17O", "quadrupole_coupling_size_MHz": 1.39, "highest_NQR_line_MHz": 0.416}, "O2": {"Vzz_1e21_V_per_m2": -0.96, "asymmetry": 0.76, "isotope": "17O", "quadrupole_coupling_size_MHz": 0.596, "highest_NQR_line_MHz": 0.164}, "O3": {"Vzz_1e21_V_per_m2": 6.79, "asymmetry": 0.73, "isotope": "17O", "quadrupole_coupling_size_MHz": 4.2, "highest_NQR_line_MHz": 1.16}}}, "structure": {"cell": {"a": 8.85, "c": 4.02}, "sites": [["Rb", "3c", 0.404, 0, 0], ["Nb", "3c", 0.7549, 0, 0.4731], ["B", "2b", "1/3", "2/3", 0.5148], ["O", "3c", 0.1752, 0, 0.5109], ["O", "3c", 0.7404, 0, 0.0186], ["O", "6d", 0.1916, 0.6907, 0.5153]], "relaxed_in": "r²SCAN", "starting_structure": "a guess, made by putting other elements into another crystal's structure, and relaxing or resizing it with learned potentials"}, "ground_state": {"method": "r²SCAN", "program": "dft", "energy_above_hull_meV_per_atom": 0, "magnetic_order": "none"}, "notes_on_the_results": {"notes": ["By Löwdin's projections, B's p orbital along the axis of Vzz holds 0.57 electrons, and the two across it 0.64 each on average. These counts move charge from anions to cations, so they compare only between sites with like neighbours, and to about 0.03 electron. In our tests an imbalance of under 0.2 electron followed the gradient poorly."]}, "run_times": {"this_property": ["r²SCAN single point with electric field gradients (20 atoms, 225 k-points): 39 s on 4 vCPUs (Intel Xeon).", "r²SCAN single point (20 atoms, 225 k-points): 71 s on 4 vCPUs (Intel Xeon).", "Together these used 7.3 vCPU-minutes."]}}